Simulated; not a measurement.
{"formula": "NaCdInBr4", "space_group": "P2_1/m", "property": "Bader charges", "method": {"name": "r²SCAN+rVV10, with Bader's analysis of the density", "program": "our DFT code", "known_error": "In our tests on over 100 crystals, our DFT code's and VASP's mean charges of an element differed by 0.01 e in the median, and by about 0.3 e at most, in perchlorates, where our DFT code's match a calculation with all the electrons."}, "notes": ["A Bader charge is not an oxidation state: in a salt it's usually smaller, and in an alloy it also counts how the atoms share the space.", "Our own script averages the atoms' charges, and gives any maximum of the density on a bond between two like atoms of a non-metal or metalloid to those atoms.", "The remaining notes are on the crystal's structure and ground state.", "The gap of a halide in r²SCAN+rVV10 is typically 25 to 35% too narrow, by our tests."], "structure": {"cell": {"a": 7.163, "b": 7.401, "c": 8.68, "beta": 106.78}, "sites": [["Na", "2e", 0.2208, 0.25, 0.0604], ["Cd", "2e", 0.7618, 0.25, 0.1774], ["In", "2e", 0.2233, 0.25, 0.5473], ["Br", "2e", 0.5198, 0.25, 0.8916], ["Br", "2e", 0.5633, 0.25, 0.3832], ["Br", "4f", -0.0193, 0.0107, 0.7732]], "relaxed_in": "r²SCAN+rVV10", "starting_structure": "a calculated one from the Alexandria database"}, "values": {"mean_charges_e": {"Na": 0.89, "Cd": 0.98, "In": 0.77, "Br": -0.66}, "mean_basin_volumes_Å3": {"Na": 10.5, "Cd": 19.9, "In": 30.9, "Br": 39.8}}, "ground_state": {"method": "r²SCAN+rVV10", "program": "our DFT code", "energy_above_hull_meV_per_atom": 80, "magnetic_order": "none"}, "run_times": {"this_property": ["Our DFT code, r²SCAN+rVV10 single point with Bader charges (14 atoms, 90 k-points): 14 s on 16 vCPUs (Intel Xeon)."]}}